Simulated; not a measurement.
{"title": "Diffusion of W through NiSi, by Ni vacancies", "series": ["Guests in NiSi, on the Ni site", "W in silicides, on a metal's site"], "method": "Plane-wave PAW DFT in our DFT code, in a neutral periodic cell of the ideal crystal, of fixed size, at 0 K, with no zero-point energy or spin–orbit coupling. The learned potential PET-MAD-S 1.6 proposed starting structures, and gives none of the values. r²SCAN relaxed them with quicker settings: a 2×2×2 k-mesh, a smearing of 0.2 eV, coarser grids, larger cores for a host's late metals, and plane waves that fade out around 390 eV. r²SCAN's energies are single points at those structures, on a 6×6×6 mesh (interpolated from a coarser one) with that cutoff at 510 eV and a search for lower electronic and magnetic states, and are extrapolated from a smearing of 0.1 eV to none. PBEsol, RPBE and optB86b-vdW gave single points on the coarse mesh, with spin only where r²SCAN has moments and with those structures stretched to each one's own lattice, and take r²SCAN's correction for the mesh.", "search": "The potential found 20 forms and tried 75 paths between them. r²SCAN then made 21 relaxations, screened the saddles that could matter by single points, and made 15 climbing-image elastic bands, from bent starts. No saddle's vibrations were calculated. The search allows one vacancy, within 4.8 Å of the guest, and at most one host atom on a wrong site, so it leaves out clusters of vacancies. This is diffusion through the perfect lattice, while in a real film grain boundaries are often much faster.", "definitions": "The migration barrier is the highest saddle of the lowest path found on which the guest can travel without end, over the defect's lowest form. The pair has to travel as a whole, so the vacancy must also get round the guest, or leave it and come back. A binding energy is positive where the two attract. The activation energies are the highest saddle over the lone guest on its site, with and without the cost of making the vacancy, and hold at low temperature while few guests are paired. But where a vacancy costs less than the binding energy, most guests on these sites are paired in equilibrium, so the one with equilibrium vacancies counts from the pair, and equals the migration barrier. Clusters aren't allowed for. A guest that prefers another sort of site has to pay that difference too. A removed host atom goes to a reservoir at either of two limits. Each is where the host meets that pure element (face-centred cubic Ni; diamond-cubic Si) or, if that comes first, where the other element's vacancies cost nothing. Each method has its own limits, which are named as in r²SCAN. These are outer bounds, which ignore antisites, the host's other compounds and any that the guest would form. A relaxation volume is by how much the defect would swell the crystal at a fixed shape (which the bulk modulus also assumes), and directions are on the conventional cell's three axes.", "known_errors": "Against measurements, the main method's activation energies with equilibrium vacancies, taken at a pure element's chemical potential or midway between the two and not at these records' narrower limits, were 51% off on average (2.25 eV, and at worst 101% too high, for Mo in MoSi₂) for 10 cases in TiC, ZrC, NbC, NiAl, MoSi₂, TiSi₂, CoSi₂ and TiN, and 9 were too high. That misses our mark for the values. The other functionals erred alike. The cell's size and the search's limits explain a part. The rest, which wasn't tested, is probably that real samples are off stoichiometry, and diffuse by clusters of defects or along boundaries. So diffusion in a real film may be many decades faster. The barrier wasn't checked apart from the other terms. In tests, a final mesh 1.6 times as dense moved 9 barriers by 0.01 eV on average (0.4% of their size, and 0.03 eV at most), and 21 vacancies' formation energies by 0.03 eV on average (1.4% of their size, and 0.13 eV at most). Cells of twice the size moved 14 barriers by 0.09 eV on average (3.0% of their size, and 0.39 eV at most), and 12 vacancies' formation energies by 0.07 eV on average (2.3% of their size, and 0.29 eV at most). VASP in our DFT code's place moved 7 barriers by 0.01 eV on average (0.3% of their size, and 0.02 eV at most), and 4 vacancies' formation energies by 0.01 eV on average (0.3% of their size, and 0.02 eV at most). The search can miss a lower path or form. Of 53 routes that a test searched again, twice as hard and with other potentials, 4 ended with a saddle or a resting form over 0.1 eV lower, and 2 with one that much higher, by up to 23% of the barrier. Binding energies are less sure in proportion. The denser mesh moved 7 of them by 0.03 eV on average (9% of their size, and 0.06 eV at most), and the larger cells moved 10 by 0.04 eV (10%, and 0.14 eV at most).", "host": {"name": "NiSi", "structure": "MnP type", "space_group": "Pnma (62)", "r²SCAN lattice constants, Å": [5.113, 3.343, 5.57], "r²SCAN bulk modulus, GPa": 182, "supercell": "96 sites, at least 11.14 Å from their images", "formation energy, eV per atom": {"r²SCAN": -0.47, "PBEsol": -0.59, "RPBE": -0.46, "optB86b-vdW": -0.49}, "r²SCAN mean Bader charges, e": {"Ni": -0.53, "Si": 0.53}, "r²SCAN chemical potentials, in eV from the pure elements'": {"Ni-rich": {"Ni": 0.0, "Si": -0.95}, "Si-rich": {"Ni": -0.95, "Si": 0.0}}}, "values": {"migration barrier, eV": {"r²SCAN": 2.2, "PBEsol": 1.99, "RPBE": 2.07, "optB86b-vdW": 2.05}, "vacancy's formation energy, eV": {"against pure Ni": {"r²SCAN": 2.06, "PBEsol": 2.07, "RPBE": 1.89, "optB86b-vdW": 1.93}, "Ni-rich": {"r²SCAN": 2.06, "PBEsol": 2.07, "RPBE": 1.89, "optB86b-vdW": 1.93}, "Si-rich": {"r²SCAN": 1.11, "PBEsol": 0.89, "RPBE": 0.97, "optB86b-vdW": 0.95}}, "activation energy with equilibrium vacancies, eV": {"Ni-rich": {"r²SCAN": 4.17, "PBEsol": 3.96, "RPBE": 3.91, "optB86b-vdW": 3.91}, "Si-rich": {"r²SCAN": 3.22, "PBEsol": 2.78, "RPBE": 2.98, "optB86b-vdW": 2.93}}, "binding energy of the lowest pair, eV": {"r²SCAN": 0.09, "PBEsol": 0.1, "RPBE": 0.06, "optB86b-vdW": 0.07}, "activation energy at a fixed concentration of vacancies, eV": {"r²SCAN": 2.11, "PBEsol": 1.9, "RPBE": 2.01, "optB86b-vdW": 1.98}, "r²SCAN binding energy of a pair 4.18 Å apart, partly with the quicker settings, eV": 0.05, "the path's highest hop that moves the guest": {"in which": "the guest moves 2.3 Å", "its top over the lowest pair, eV": {"r²SCAN": 2.2, "PBEsol": 1.87, "RPBE": 2.07, "optB86b-vdW": 2.05}}, "directions": "That barrier is for travel along [0 1 0] or any equivalent. A vacancy that goes further than 4.8 Å from the guest wasn't tried, and might open more directions at that barrier.", "migration barrier in all three dimensions (an upper bound), eV": {"r²SCAN": 2.61, "PBEsol": 2.6, "RPBE": 2.3, "optB86b-vdW": 2.46}, "agreement": "r²SCAN, PBEsol, RPBE and optB86b-vdW put the migration barrier from 1.99 to 2.20 eV, a spread of 10% of r²SCAN's value."}, "rates": {"about": "Each is log₁₀ of a rate in s⁻¹, as ν exp(−E/kT) with that functional's energy. ν is 3.3 THz, the frequency in a sine-shaped well of the limiting hop's r²SCAN height, length and mass. That leaves out the entropy and the number of equivalent hops, which can add two or more decades, and an error of 0.1 eV is 0.75 decades at 400 °C.", "one pair's passages over the highest saddle": {"100 °C": {"r²SCAN": -17.2, "PBEsol": -14.4, "RPBE": -15.5, "optB86b-vdW": -15.2}, "400 °C": {"r²SCAN": -4.0, "PBEsol": -2.4, "RPBE": -3.0, "optB86b-vdW": -2.8}, "800 °C": {"r²SCAN": 2.2, "PBEsol": 3.2, "RPBE": 2.8, "optB86b-vdW": 2.9}}}, "the lowest form, in r²SCAN": {"form": "The guest is on a site of Ni, 0.19 Å from its centre. Empty site: Ni (3.9 Å from the guest).", "guest's nearest atoms' distances, Å": {"Si": [2.37, 2.46, 2.46, 2.48, 2.48, 2.51], "Ni": [2.67, 2.67, 2.69, 2.8]}, "guest's Bader charge, e": 0.19, "guest's Bader volume, Å³": 15.3, "guest's moment, μB": 0.0, "relaxation volume, Å³": 4.1, "atoms around the guest (x y z from it, Å)": "Si 1.86 0.03 1.46; Si 1.05 -1.62 -1.53; Si -1.64 1.79 0.42; Si 1.04 1.67 -1.51; Si -1.65 -1.75 0.62; Si -0.81 0.02 -2.37; Ni 0.18 -1.75 2.01; Ni -2.55 -0.02 -0.79; Ni 0.15 1.82 1.98; Ni 2.68 0.03 -0.81; Si -0.82 0.01 3.07; Ni 0.07 -3.19 -0.18; Ni 0.08 3.28 -0.20"}, "the highest saddle, in r²SCAN": {"on a hop in which": "the guest moves 2.3 Å", "guest's nearest atoms' distances, Å": {"Si": [2.35, 2.35, 2.58, 2.58, 2.85, 2.87], "Ni": [2.79, 2.79]}, "guest's Bader charge, e": 0.23, "guest's Bader volume, Å³": 17.1, "guest's moment, μB": 0.0, "relaxation volume, Å³": 2.8, "atoms around the guest (x y z from it, Å)": "Si -1.99 -1.08 -0.63; Si 2.01 1.06 0.63; Si -0.92 0.86 2.25; Si 0.94 -0.87 -2.24; Ni 0.13 2.54 1.13; Ni -0.11 -2.55 -1.13; Si -1.50 2.39 -0.40; Si 1.52 -2.40 0.40; Ni -2.50 -0.83 1.64; Ni 2.52 0.82 -1.63; Ni -2.60 0.84 -1.67; Ni 2.62 -0.85 1.68; Si -0.89 0.81 -3.12; Si 0.91 -0.83 3.12; Si 0.90 2.39 -2.24; Si -0.88 -2.40 2.24"}, "path": {"about": "Energies here are r²SCAN's with the quicker settings, over form A, which is the lowest with the final ones. These hops can be repeated without end, and each round advances the guest by 1.67 Å along [0 1 0] on average.", "forms": {"A": {"energy, eV": 0.0, "form": "The guest is on a site of Ni, 0.19 Å from its centre. Empty site: Ni (3.9 Å from the guest)."}, "B": {"energy, eV": -0.01, "form": "The guest is on a site of Ni, 0.23 Å from its centre. Empty site: Ni (2.5 Å from the guest)."}, "C": {"energy, eV": 1.45, "form": "The guest is on a site of Ni, 0.32 Å from its centre. Empty or shared sites: Ni (2.4 Å from the guest), Ni (2.5 Å from the guest), Si (3.2 Å from the guest). An atom of Si (2.7 Å from the guest) lies off the sites, 2.12 Å from an atom of Ni. An atom of Ni (2.9 Å from the guest) lies off the sites, 2.11 Å from an atom of Si."}}, "hops": [{"from": "B", "to": "C", "in which": "an atom of Ni moves 2.09 Å", "top, eV": 1.99}, {"from": "C", "to": "B", "in which": "an atom of Ni moves 2.09 Å", "top, eV": 1.99}, {"from": "B", "to": "B", "in which": "the guest moves 2.3 Å", "top, eV": 2.17}]}, "run_times": ["r²SCAN relaxation of the perfect supercell, in our DFT code (96 atoms): 26 s on 16 vCPUs (AMD EPYC).", "r²SCAN single points at the full cutoff, on the fine mesh with a search for lower electronic states, and on the coarse mesh, in our DFT code, 10 runs (95 to 96 atoms): 656 to 1,208 s each on 16 vCPUs (AMD EPYC, Intel Xeon).", "single points in PBEsol, RPBE, optB86b-vdW, in our DFT code, 4 runs (95 to 96 atoms): 66 to 874 s each on 8 vCPUs (AMD EPYC, Intel Xeon).", "relaxations of a reference crystal or molecule in each functional, in our DFT code, 8 runs (1 to 8 atoms): 6 to 66 s each on 8 vCPUs (AMD EPYC).", "a search for forms and paths with the learned potential PET-MAD-S 1.6, which only proposes structures (95 atoms): 875 s on 8 vCPUs (AMD EPYC).", "a stretch of the search for the lowest path, which is many r²SCAN relaxations and elastic bands, in our DFT code, 2 runs (95 atoms): 707 to 2,893 s each on 16 vCPUs (AMD EPYC).", "a search for single sites' forms with the learned potential PET-MAD-S 1.6, which only proposes structures, 2 runs (95 to 96 atoms): 88 to 270 s each on 4 vCPUs (AMD EPYC, Intel Xeon).", "r²SCAN relaxations of one site, in our DFT code, 2 runs (95 to 96 atoms): 79 to 97 s each on 8 vCPUs (AMD EPYC)."]}